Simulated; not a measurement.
{"formula": "Ni2CoSe4", "space_group": "C2/m", "property": "surface energy and work function", "of": {"face": "(0 0 1)", "terminations": ["Se, with Co at 0.13 Å beneath it as cut", "Ni, with Se at 0.88 Å beneath it as cut"]}, "method": {"name": "r²SCAN on a slab", "program": "dft"}, "notes": ["The cut breaks 13.8 Ni–Se (2.46 to 2.56 Å), 4.6 Co–Se (2.42 Å) and 4.6 Ni–Co (2.77 Å) bonds per nm², for the two new faces together.", "The slab's two sides differ, so its energy and stress are their means, and any pair of numbers is in the order of the terminations.", "The slab is bare and stoichiometric. A learned potential (PET-OMat) chose its cut and starting positions, from which r²SCAN relaxed it, with its middle held.", "The remaining notes are on the crystal's structure and ground state.", "Without a U, r²SCAN can turn an insulating sulfide or selenide with moments into a metal, as r²SCAN did GaV₄S₈ in our tests, though most such metals had no gap in HSE06 either.", "r²SCAN can give a metal moments that are too large, or that the real one lacks, and can choose the wrong order."], "caution": "Some of these results are doubtful; see the notes after them.", "structure": {"cell": {"a": 11.957, "b": 3.628, "c": 6.164, "beta": 119.15}, "sites": [["Ni", "4i", 0.2649, 0, 0.285], ["Co", "2a", 0, 0, 0], ["Se", "4i", 0.117, 0, 0.4489], ["Se", "4i", 0.3681, 0, 0.0246]], "relaxed_in": "r²SCAN", "starting_structure": "a calculated one from the Materials Cloud three-dimensional crystals database, as copied in the data set Massive Atomic Diversity", "slab": {"atoms": 56, "thickness_A": 10.8, "surface_cell": {"a": 6.25, "b": 14.04, "gamma": 98.4}}}, "values": {"mean_surface_energy_J_per_m2": null, "work_function_eV": null}, "ground_state": {"method": "r²SCAN", "program": "dft", "energy_above_hull_meV_per_atom": 69, "magnetic_order": "antiferromagnetic"}, "notes_on_the_results": {"notes": ["Those differ slightly, which adds to the error of any difference between the runs, and can by itself fail a check.", "The slab, or the cell that it's set against, may not have kept the crystal's state of spins and orbitals. So its figures are unreliable, and none is given as a value.", "The remaining notes are on the crystal's structure and ground state.", "The crystal lies 69 meV per atom above another structure of this formula, one built by analogy with a form of Ni₂CoS₄, in space group Imma.", "In its magnetic order, a distortion strains the crystal by up to 0.4%, which is averaged out in the structure that is given."], "on_the_method": {"known_error": "None applies, since it gives no value."}}, "run_times": {"this_property": ["The learned potential PET-OMat, first guess at the structure, which DFT may not use (14 atoms): 8 s on 4 vCPUs (AMD EPYC).", "The learned potential PET-OMat, screening and relaxations of candidate slabs, 3 runs (at most 96 atoms): from 1.7 min (1 face) to 5.0 min (15 faces) on 16 vCPUs, summing to 8.5 min.", "r²SCAN relaxation in a fixed cell, 4 runs (spin-polarised, cell with vacuum): from 1.7 min (28 atoms, 30 k-points, 5 steps) to 12 min (56 atoms, 18 k-points, 7 steps) on 16 vCPUs (AMD EPYC), summing to 28 min.", "r²SCAN single point, 8 runs (spin-polarised): from 88 s (14 atoms, 936 k-points) to 7.0 min (42 atoms, 72 k-points, cell with vacuum) on 16 vCPUs (AMD EPYC), summing to 32 min.", "r²SCAN relaxation in a fixed cell, with its SCF unconverged (56 atoms, 20 k-points, spin-polarised, cell with vacuum, 3 steps): 4.0 h on 16 vCPUs (AMD EPYC).", "r²SCAN relaxation in a fixed cell (56 atoms, 20 k-points, spin-polarised, cell with vacuum, 9 steps): 9.2 h on 32 vCPUs (Intel Xeon).", "Together these used 377 vCPU-hours.", "These runs were for 4 cuts of its faces together."]}}